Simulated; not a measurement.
{"material": "amorphous SiO₂/largely crystalline HfO₂ with an oxide layer of 75% Gd and 25% Zr", "family": "dipole layers between amorphous silica and largely crystalline hafnia", "design": {"dopant": "Zr", "codopant": "Gd", "share": 75}, "added_cations_1e14_per_cm2": {"Gd": 5.44, "Zr": 1.81}, "method": "Learned potentials made this structure. NEP89 quenched the two films, and PET-MAD relaxed them, and then, with every mass set to 25 u, melted the middle of the stack at 5000 K, held it at 3200 K for 4.5 ps, cooled it to 1400 K in 9 ps and then to 100 K, and relaxed it. r²SCAN in VASP at 420 eV (PAW, Γ point, dipole correction) then relaxed it for up to 12 steps, towards 0.12 eV/Å. Atoms tagged 0 stayed where the potentials put them, and those tagged 2 moved as one body. A threshold shift is the vacuum step of a blank, which is the same stack with a layer of HfO₂, less this stack's. The learned potential is poor for open 4f shells, so it melted Y in place of Gd, and only the DFT relaxation tells the two apart. There Gd is trivalent, with its 4f electrons held in the core, so their levels are left out of the gap. Our DFT code has no PAW file of Eu, Gd or Yb with 4f in the core, so VASP calculated these cells. The undoped ones are our DFT code's.", "check_against_measurements": "This method missed its check: for six elements, differences between mean shifts were 0.32 V off, where 0.25 was allowed and predicting no change gives 0.44. That supports a large change's direction, and not its size. The other quantities are unchecked. Measured with Gd alone, in other stacks: about −0.35 V from a cap of unknown dose, though +0.11 V without the gate's silicon overlayer (Caraveo-Frescas et al., Applied Physics Letters, 2012). No measured shift was compared for Zr.", "limits": "There is no silicon channel, gate metal or fixed charge, and the layer was put at the interface by hand. The potentials have no explicit long-range electrostatics. PET-MAD's energies favour large dipoles more than r²SCAN's do, so it probably exaggerates differences between layers. The slab's free faces can set its gap. The melt's height is fixed by an assumed volume for each oxide, which the added thickness mostly repeats.", "note": "This is one small glass. Its step scatters from glass to glass by 0.6 to 1.2 V, depending on the layer, so only the mean of many is a prediction. A state's shares are of its weight inside VASP's PAW spheres, and another division would give other shares.", "zero_of_the_shifts": "The blank only adds HfO₂ to HfO₂, which should shift nothing, yet its vacuum step lies 0.26 ± 0.05 V from that of the stack with no layer, for an unknown cause. So the zero of these shifts is unsure by about that much, and those from the blank were mostly more negative than the measured ones. This layer's mean shift is negative from the blank and positive from the stack with no layer, so the calculation doesn't show which way it moves a threshold.", "threshold_shift_of_all_cells_V": {"mean": -0.244, "standard_error": 0.07, "cells": 128, "mean_from_the_stack_with_no_layer": 0.021}, "r2SCAN": {"vacuum_step_hafnia_less_silica_eV": -1.419, "slab_gap_eV": 4.268, "highest_filled_state_shares": {"O": 0.96, "Si": 0.0, "Hf": 0.02, "Gd": 0.01, "Zr": 0.0}, "lowest_empty_state_shares": {"O": 0.16, "Si": 0.0, "Hf": 0.73, "Gd": 0.03, "Zr": 0.09}, "threshold_shift_V": -0.004, "largest_force_left_eV_per_angstrom": 0.199, "dopants": {"Gd": {"effective_coordination_number": 5.37, "oxygen_bond_angstrom": 2.284, "share_of_its_oxygens_on_Si": 0.25, "share_of_its_oxygens_on_Hf": 0.68}, "Zr": {"effective_coordination_number": 4.8, "oxygen_bond_angstrom": 2.052, "share_of_its_oxygens_on_Si": 0.3, "share_of_its_oxygens_on_Hf": 0.5}}, "Si_O_Si_bridges": 43, "oxygens_on_one_Si": 10, "O_O_bonds": 0}, "structure_from_the_learned_potentials": {"cell_angstrom": [10.5, 10.5, 29.0], "elements": "O O Si O O O O O O Si Si O Si Si Si O O O Si O O O Si O O O Si Si O O Si O O O Si O Si O O Si O O O O O Si O Si O Si Si O O Si Si Si O O O O O Si O O O O Si Si O O O O Hf Hf O Hf O O Hf O Hf O O Hf Hf O Hf O Hf O O O O O O Hf O O O O O Hf O Hf O O Hf Hf O O Hf O O O O O O O O O Hf O O O O Hf O O Hf Hf Hf O O Hf O Hf Hf O O O O O Hf O O O Gd O O Zr O Zr O Gd O Gd Gd O Gd O O O O O Gd", "tags": "100001000111110101000100000111101001000111011101100111001001000100101010111212121111222121222211111122111121212122212122121122121111222222221122111111111111111111111", "positions_angstrom": [[5.138, 4.497, 10.016], [2.27, 1.735, 8.267], [4.449, 5.534, 6.07], [8.019, 7.15, 5.077], [8.524, 3.012, 6.301], [0.247, 4.775, 10.401], [5.318, 6.712, 5.329], [0.569, 9.319, 8.517], [6.514, 10.289, 7.567], [2.994, 1.622, 9.696], [9.388, 7.568, 14.387], [5.622, 8.886, 9.466], [3.662, 4.47, 10.7], [9.84, 0.889, 11.534], [6.81, 8.898, 8.385], [3.805, 4.386, 12.297], [5.598, 1.404, 5.704], [8.318, 9.015, 9.006], [6.651, 0.181, 5.969], [6.735, 7.722, 7.275], [9.37, 0.597, 7.721], [6.885, 3.042, 13.548], [8.494, 4.187, 7.414], [1.124, 5.967, 8.192], [9.398, 8.479, 6.768], [2.342, 7.92, 7.046], [1.857, 1.486, 6.679], [9.713, 3.537, 10.102], [4.475, 0.933, 9.884], [10.022, 9.822, 11.131], [8.212, 2.864, 12.632], [7.057, 4.287, 8.114], [3.995, 9.244, 11.373], [2.818, 5.676, 5.976], [5.484, 4.293, 8.459], [2.732, 5.725, 10.269], [4.62, 2.615, 6.202], [8.17, 0.663, 5.532], [8.886, 5.684, 6.998], [4.316, 9.781, 9.895], [8.408, 1.272, 12.171], [3.179, 6.803, 13.319], [1.88, 10.378, 6.447], [1.685, 9.333, 12.454], [10.206, 2.001, 10.398], [1.184, 5.994, 9.847], [4.791, 5.529, 7.665], [0.389, 8.546, 11.73], [1.364, 2.753, 17.979], [1.972, 9.331, 7.681], [1.638, 6.504, 6.726], [8.459, 3.689, 11.178], [2.946, 3.127, 10.24], [1.974, 0.486, 12.309], [9.27, 1.555, 6.397], [6.573, 7.714, 5.655], [0.023, 4.215, 15.925], [0.367, 1.914, 6.12], [4.869, 4.063, 5.47], [9.434, 3.24, 13.655], [4.868, 2.918, 7.804], [9.285, 6.987, 6.116], [3.149, 9.836, 8.673], [4.627, 4.918, 14.665], [9.59, 3.572, 8.442], [6.321, 9.27, 5.182], [3.44, 5.25, 13.612], [9.541, 9.507, 8.024], [2.073, 0.768, 10.738], [3.066, 2.214, 5.882], [0.761, 7.412, 10.606], [0.346, 6.641, 5.724], [4.947, 9.848, 19.818], [6.928, 6.961, 18.288], [10.162, 5.648, 20.311], [3.171, 0.742, 22.386], [8.459, 8.832, 14.818], [8.42, 9.834, 21.907], [4.982, 4.605, 19.777], [6.669, 7.429, 23.92], [5.09, 6.457, 15.864], [0.206, 7.493, 15.473], [1.257, 8.199, 18.148], [3.877, 8.733, 13.382], [10.17, 5.99, 22.397], [3.166, 4.615, 23.871], [8.424, 3.325, 23.494], [10.276, 0.427, 20.208], [4.922, 8.576, 23.491], [6.52, 8.54, 19.594], [1.422, 7.106, 22.105], [4.919, 1.86, 22.1], [4.921, 7.108, 22.102], [3.168, 9.866, 23.854], [9.8, 3.064, 19.492], [8.364, 4.352, 19.799], [5.436, 7.749, 14.374], [8.43, 2.803, 17.082], [6.414, 0.78, 15.912], [4.813, 0.543, 18.239], [10.169, 7.428, 23.92], [3.17, 5.989, 22.397], [1.216, 5.683, 18.065], [10.044, 1.842, 17.733], [6.588, 3.402, 19.322], [3.084, 6.575, 16.466], [6.67, 5.992, 22.394], [10.151, 7.006, 18.803], [10.174, 2.175, 23.914], [0.235, 1.09, 15.915], [8.42, 8.579, 23.492], [4.88, 6.105, 18.318], [8.425, 4.584, 21.914], [1.424, 1.859, 22.095], [1.416, 9.831, 21.907], [6.746, 0.504, 20.219], [6.673, 9.871, 23.863], [3.1, 5.696, 20.19], [4.926, 9.832, 21.908], [10.175, 4.618, 23.871], [2.952, 6.882, 18.519], [3.17, 2.172, 23.92], [10.194, 8.43, 20.188], [8.725, 6.144, 14.461], [4.916, 4.582, 21.915], [4.92, 3.325, 23.495], [8.6, 5.66, 18.3], [6.671, 4.618, 23.865], [3.117, 1.704, 17.91], [8.472, 9.651, 19.76], [1.414, 9.729, 19.776], [3.088, 0.491, 20.289], [8.419, 7.108, 22.103], [10.172, 0.74, 22.387], [6.67, 2.178, 23.916], [1.421, 8.575, 23.492], [6.67, 0.743, 22.388], [3.173, 7.426, 23.923], [10.17, 9.869, 23.862], [8.422, 1.859, 22.1], [1.673, 0.203, 17.999], [3.389, 8.52, 19.548], [1.423, 3.324, 23.493], [1.421, 4.58, 21.912], [2.059, 4.651, 14.322], [2.938, 1.242, 13.325], [4.991, 1.749, 14.409], [8.606, 8.177, 18.206], [0.481, 1.108, 12.73], [6.56, 9.385, 15.254], [2.853, 9.298, 14.971], [1.215, 5.736, 15.888], [6.003, 8.184, 16.855], [6.796, 1.547, 18.0], [5.36, 10.183, 13.793], [1.352, 4.058, 19.698], [0.882, 2.61, 14.504], [6.722, 5.827, 20.22], [1.179, 9.54, 16.158], [3.668, 3.266, 19.138], [3.592, 2.117, 16.078], [6.718, 5.602, 16.537], [10.071, 7.862, 12.928], [8.643, 0.38, 18.182], [8.255, 4.294, 15.4]]}, "structure_after_r2SCAN": {"cell_angstrom": [10.5, 10.5, 29.0], "elements": "O O Si O O O O O O Si Si O Si Si Si O O O Si O O O Si O O O Si Si O O Si O O O Si O Si O O Si O O O O O Si O Si O Si Si O O Si Si Si O O O O O Si O O O O Si Si O O O O Hf Hf O Hf O O Hf O Hf O O Hf Hf O Hf O Hf O O O O O O Hf O O O O O Hf O Hf O O Hf Hf O O Hf O O O O O O O O O Hf O O O O Hf O O Hf Hf Hf O O Hf O Hf Hf O O O O O Hf O O O Gd O O Zr O Zr O Gd O Gd Gd O Gd O O O O O Gd", "tags": "100001000111110101000100000111101001000111011101100111001001000100101010111212121111222121222211111122111121212122212122121122121111222222221122111111111111111111111", "positions_angstrom": [[5.158, 4.486, 10.011], [2.27, 1.735, 8.267], [4.449, 5.534, 6.07], [8.019, 7.15, 5.077], [8.524, 3.012, 6.301], [0.273, 4.772, 10.4], [5.318, 6.712, 5.329], [0.569, 9.319, 8.517], [6.514, 10.289, 7.567], [3.001, 1.62, 9.686], [9.442, 7.606, 14.25], [5.623, 8.88, 9.458], [3.688, 4.452, 10.694], [9.855, 0.88, 11.467], [6.81, 8.898, 8.385], [3.91, 4.326, 12.277], [5.598, 1.404, 5.704], [8.317, 9.014, 9.003], [6.651, 0.181, 5.969], [6.735, 7.722, 7.275], [9.37, 0.597, 7.721], [6.949, 3.089, 13.436], [8.494, 4.187, 7.414], [1.124, 5.967, 8.192], [9.398, 8.479, 6.768], [2.342, 7.92, 7.046], [1.857, 1.486, 6.679], [9.74, 3.542, 10.074], [4.489, 0.94, 9.866], [10.025, 9.818, 11.043], [8.25, 2.873, 12.512], [7.057, 4.287, 8.114], [3.986, 9.262, 11.33], [2.818, 5.676, 5.976], [5.484, 4.293, 8.459], [2.752, 5.704, 10.281], [4.62, 2.615, 6.202], [8.17, 0.663, 5.532], [8.886, 5.684, 6.998], [4.326, 9.79, 9.862], [8.408, 1.271, 12.067], [3.337, 6.803, 13.212], [1.88, 10.378, 6.447], [1.687, 9.314, 12.386], [10.254, 2.017, 10.369], [1.212, 5.98, 9.834], [4.791, 5.529, 7.665], [0.411, 8.548, 11.624], [1.56, 2.839, 17.732], [1.972, 9.331, 7.681], [1.638, 6.504, 6.726], [8.439, 3.692, 11.068], [2.952, 3.119, 10.241], [1.971, 0.46, 12.255], [9.27, 1.555, 6.397], [6.573, 7.714, 5.655], [0.105, 4.377, 15.684], [0.367, 1.914, 6.12], [4.869, 4.063, 5.47], [9.51, 3.258, 13.472], [4.868, 2.918, 7.804], [9.285, 6.987, 6.116], [3.149, 9.836, 8.673], [4.87, 4.994, 14.561], [9.59, 3.572, 8.442], [6.321, 9.27, 5.182], [3.631, 5.266, 13.56], [9.541, 9.507, 8.024], [2.07, 0.746, 10.687], [3.066, 2.214, 5.882], [0.804, 7.424, 10.508], [0.346, 6.641, 5.724], [5.15, 9.921, 19.578], [7.155, 7.054, 18.073], [10.361, 5.771, 20.077], [3.388, 0.85, 22.122], [8.633, 8.957, 14.652], [8.637, 9.942, 21.643], [5.197, 4.725, 19.53], [6.886, 7.537, 23.657], [5.272, 6.544, 15.746], [0.268, 7.499, 15.317], [1.452, 8.293, 17.94], [3.987, 8.741, 13.3], [10.387, 6.098, 22.133], [3.383, 4.724, 23.607], [8.641, 3.433, 23.23], [10.503, 0.567, 19.921], [5.139, 8.685, 23.227], [6.729, 8.646, 19.37], [1.639, 7.214, 21.841], [5.136, 1.968, 21.836], [5.138, 7.216, 21.839], [3.385, 9.974, 23.59], [10.032, 3.179, 19.347], [8.584, 4.461, 19.536], [5.575, 7.827, 14.241], [8.656, 2.933, 17.026], [6.589, 0.887, 15.672], [4.981, 0.57, 17.992], [10.386, 7.536, 23.656], [3.388, 6.097, 22.133], [1.419, 5.789, 17.868], [10.242, 1.908, 17.658], [6.798, 3.53, 19.13], [3.28, 6.674, 16.288], [6.887, 6.1, 22.13], [10.354, 7.121, 18.592], [10.391, 2.283, 23.65], [0.313, 1.208, 15.788], [8.638, 8.688, 23.228], [5.07, 6.256, 18.118], [8.642, 4.692, 21.65], [1.642, 1.968, 21.831], [1.633, 9.94, 21.643], [6.936, 0.601, 19.978], [6.89, 9.98, 23.599], [3.328, 5.812, 19.967], [5.143, 9.941, 21.644], [10.392, 4.726, 23.608], [3.149, 6.993, 18.31], [3.388, 2.28, 23.657], [10.397, 8.558, 19.959], [8.644, 6.257, 14.332], [5.133, 4.69, 21.651], [5.137, 3.433, 23.232], [8.839, 5.776, 18.056], [6.888, 4.727, 23.601], [3.306, 1.776, 17.743], [8.648, 9.731, 19.525], [1.623, 9.824, 19.537], [3.291, 0.61, 20.032], [8.636, 7.217, 21.839], [10.389, 0.849, 22.124], [6.887, 2.286, 23.653], [1.638, 8.684, 23.228], [6.887, 0.851, 22.125], [3.39, 7.534, 23.659], [10.387, 9.978, 23.598], [8.639, 1.968, 21.837], [1.841, 0.301, 17.785], [3.58, 8.632, 19.327], [1.64, 3.432, 23.229], [1.638, 4.688, 21.648], [2.282, 4.661, 14.289], [2.927, 1.266, 13.239], [5.072, 1.827, 14.204], [8.811, 8.278, 18.005], [0.474, 1.062, 12.68], [6.709, 9.487, 15.046], [2.939, 9.328, 14.838], [1.376, 5.815, 15.737], [6.231, 8.268, 16.656], [6.962, 1.643, 17.789], [5.431, 10.231, 13.619], [1.589, 4.158, 19.472], [0.986, 2.685, 14.347], [6.949, 5.941, 19.966], [1.209, 9.638, 15.962], [3.904, 3.369, 18.907], [3.774, 2.198, 15.932], [6.864, 5.651, 16.461], [10.104, 7.798, 12.778], [8.813, 0.448, 17.967], [8.33, 4.34, 15.246]]}, "run_times": ["melt and quench of 2 cells with the learned potential PET-MAD, 64 runs (165 atoms): 2,067 to 12,737 s each on 4 vCPUs (AMD EPYC, Intel Xeon).", "r²SCAN relaxation in VASP, 128 runs (165 atoms): 1,001 to 4,158 s each on 16 vCPUs (AMD EPYC, Intel Xeon).", "HSE06 single point in VASP, 4 runs (165 atoms): 1,374 to 1,859 s each on 16 vCPUs (AMD EPYC, Intel Xeon)."]}